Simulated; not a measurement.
{"formula": "Ca6Ga2N", "space_group": "Fm-3m", "property": "magnetic moments under pressure", "method": {"name": "r²SCAN, from cells of slightly less and more volume with the shape and atoms relaxed, at 0 K", "program": "dft", "known_error": "In our tests of r²SCAN on three strongly magnetic metals, the net moment's fall with pressure was within 12% of the measured one in two of them, but three times too small in YFe₂, and in 29 crystals whose d ln m/d ln V was 1 or more, another meta-GGA found no magnetic order in half, and typically differed by a factor of two in the rest."}, "notes": ["The remaining notes are on the crystal's structure and ground state.", "r²SCAN can give a metal moments that are too large, or that the real one lacks, and can choose the wrong order."], "caution": "Some of these results are doubtful; see the notes after them.", "structure": {"cell": {"a": 9.833}, "sites": [["Ca", "24e", 0.2393, 0, 0], ["Ga", "8c", 0.25, 0.25, 0.25], ["N", "4a", 0, 0, 0]], "relaxed_in": "r²SCAN", "starting_structure": "a calculated one from the Alexandria database"}, "values": {"log_moment_slope_with_log_volume": -1.3, "hydrostatic_bulk_modulus_GPa": 34.8}, "ground_state": {"method": "r²SCAN", "program": "dft", "energy_above_hull_meV_per_atom": 26, "magnetic_order": "ferromagnetic", "kind_of_order_is_decided_in_this_method": false}, "notes_on_the_results": {"notes": ["With 2% less and more volume (steps of 0.02 in ln V), and the shape and atoms relaxed, in the same magnetic order, the pressure changes by +0.72 and −0.67 GPa, which is a bulk modulus of 34.8 GPa.", "The integral of the spin density's size, which is 0.23 μB per atom, changes by +2.18% when squeezed and by −3.02% when stretched, so d ln m/d ln V is −1.30. The net moment changes by +0.044 and −0.062 μB per formula unit.", "Its elastic constants didn't settle whether the structure is mechanically stable, and these results are for it with its symmetry kept.", "The remaining notes are on the crystal's structure and ground state.", "The magnetic order is undecided, since a rougher run with opposed spins, which are slight within the atomic spheres, ended near or below parallel spins and wasn't followed up."]}, "run_times": {"this_property": ["r²SCAN relaxation in a fixed cell, 3 runs (9 atoms, 7×7×7 k-mesh, spin-polarised): from 10 s (2 steps) to 16 s (3 steps) on 16 vCPUs (AMD EPYC), summing to 39 s."]}}